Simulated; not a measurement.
{"formula": "(VO)2P2O7", "space_group": "Pbcn", "property": "vacancy", "of": {"defect": "O vacancy", "site": ["O", "8d", 0.1808, 0.0316, 0.2489], "charge": 0}, "method": {"name": "r²SCAN+U (U = 1 eV on V) supercell, relaxed in a fixed cell", "program": "dft", "known_error": ""}, "notes": ["It is in an antiferromagnetic supercell of 104 atoms that repeats every 11.2 Å.", "With a U, the energy of elemental O has a shift that is fitted to measured formation enthalpies.", "In the compound the chemical potential of O is at most its element's, and wherever it is lower, the vacancy costs less by as much.", "Only the neutral defect was calculated, though in a crystal with a gap a charged one may cost less.", "An element's sites are numbered in the order in which the structure lists them.", "The remaining notes are on the crystal's structure and ground state.", "The measured crystal that matches it was made under high pressure, and may be only metastable at normal pressure.", "r²SCAN+U can choose the wrong magnetic order, or give one to a crystal that really has none.", "A U can give moments to a compound with one d electron that really has none, as it does the metal SrVO₃, and VO₂, whose ions really pair."], "structure": {"cell": {"a": 8.396, "b": 9.525, "c": 7.448}, "sites": [["V", "8d", 0.1905, 0.0036, 0.0352], ["P", "8d", -0.0023, 0.2993, 0.543], ["O", "4c", 0, 0.6625, 0.25], ["O", "8d", 0.0001, 0.1368, 0.5282], ["O", "8d", 0.1554, 0.3524, 0.0358], ["O", "8d", 0.1446, 0.3641, 0.4626], ["O", "8d", 0.1808, 0.0316, 0.2489]], "relaxed_in": "r²SCAN+U (U = 1 eV on V)", "starting_structure": "a measured one from the Crystallography Open Database"}, "values": {"formation_energy_with_its_atom_put_in_its_element_eV": 2.68, "element_as": "O₂'s fitted energy", "change_of_net_moment_muB": 2.0}, "ground_state": {"method": "r²SCAN+U", "program": "dft", "energy_above_hull_meV_per_atom": 7, "magnetic_order": "antiferromagnetic"}, "notes_on_the_results": {"notes": ["Of the sites that DFT relaxed, the cheapest is O5.", "Relaxing moves the nearest atom, V, by 0.62 Å outwards. The only distance that shortens by 0.4 Å or more, to under 3.6 Å, is O–V, from 2.16 to 1.62 Å.", "The crystal's gap in r²SCAN+U is 2.01 eV, and the vacancy leaves 2.0 electrons in it, about 0.6 eV above the valence band, and 2.0 electrons in it, about 1.2 eV above the valence band.", "Taken as a simple anion's, the vacancy frees two electrons. A U can hold them on single atoms, so relaxations were started with them on chosen atoms, and with none chosen. In the lowest, they go mainly to 1 V at 1.6 Å, 1 V at 5.3 Å and 1 V at 5.9 Å from the empty site. The moment within those atoms' spheres is 0.9 to 1.4 μB, against 0.7 in the crystal. Every start ended in that state. Other placements may be lower.", "One O lies 7.4 Å away, about as far as the supercell reaches, yet its bond to one V, which is 5.9 Å from the defect, goes from 1.62 to 1.72 Å. So the distortion may be that of the defect and its copies together, and a lone one's may differ. A learned potential (PET-OMat) gave DFT its first guess, and found no other low minimum by pushing the atoms around this vacancy. Further sites were relaxed only with that potential, which puts O1, O4, O3 and O2 higher, though it can misrank them."]}, "run_times": {"this_property": ["The learned potential PET-OMat, relaxations of a supercell with a vacancy (103 atoms, 5 defect positions): 2.8 min on 16 vCPUs (Intel Xeon).", "r²SCAN+U relaxation in a fixed cell, 4 runs (9 k-points, spin-polarised): from 5.0 min to 8.5 min (both of those: 103 atoms, 10 steps) on 16 vCPUs (Intel Xeon), summing to 25 min.", "r²SCAN+U single point, 3 runs (spin-polarised): from 29 s (52 atoms, 18 k-points) to 6.4 min (103 atoms, 16 k-points) on 16 vCPUs (Intel Xeon), summing to 7.6 min.", "Together these used 9.5 vCPU-hours.", "Its runs, timed or not, include those on the perfect crystal, but not any shared ones behind its element's energy."]}}